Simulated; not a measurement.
{"formula": "Ca2Ag2IrO6", "space_group": "C2/m", "property": "band gap", "method": {"name": "HSE06, without phonons or spin–orbit coupling", "program": "dft", "known_error": "In our one test on a magnet of a 4d or 5d metal HSE06's gap was about 2 eV wider than the measured one, and in 44 magnetic insulators of 3d metals it missed by 0.7 eV on average."}, "notes": ["Whether the gap is direct is judged in the zone of the magnetic cell, which is twice as large as the crystal's primitive cell and folds its bands.", "Spin–orbit coupling, which is left out, may change this gap.", "The remaining notes are on the crystal's structure and ground state.", "The magnetic orders were compared without spin–orbit coupling, which is strong on Ir, and can change which is lowest.", "r²SCAN can choose the wrong magnetic order, or give one to a crystal that really has none."], "caution": "Some of these results are doubtful; see the notes after them.", "values": {"band_gap_eV": 1.34, "gap_type": "direct", "least_direct_gap_eV": 1.34, "band_gap_with_spin_orbit_eV": null}, "structure": {"cell": {"a": 5.746, "b": 10.022, "c": 6.212, "beta": 95.69}, "sites": [["Ag", "4g", 0, 0.1476, 0], ["Ca", "4h", 0, 0.3352, 0.5], ["Ir", "2c", 0, 0, 0.5], ["O", "4i", 0.2952, 0, 0.6652], ["O", "8j", 0.121, 0.1441, 0.3259]], "relaxed_in": "r²SCAN", "starting_structure": "a calculated one from the Alexandria database"}, "ground_state": {"method": "r²SCAN", "program": "dft", "energy_above_hull_meV_per_atom": 70, "band_gap_eV": 0.39, "band_gap_with_spin_orbit_eV": 0.41, "magnetic_order": "antiferromagnetic"}, "notes_on_the_results": {"notes": ["HSE06 can hold up moments and open a false gap in a compound of a 4d or 5d metal that is really a metal, as many ruthenates and molybdates are.", "HSE06 with spin–orbit coupling isn't set up here for magnets. The change that the coupling makes in r²SCAN would leave a gap of 1.36 eV, but what it does to this partly filled shell there needn't hold in HSE06."]}, "run_times": {"this_property": ["HSE06 single point with band energies (22 atoms, 24 k-points, bands at 2 k-points, spin-polarised): 71 s on 16 vCPUs (AMD EPYC)."]}}